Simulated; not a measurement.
{"formula": "Cr2S3", "space_group": "R-3", "property": "surface energy and band edges", "of": {"face": "(1 1 -2 6)", "termination": "3 S, with Cr at 0.21 Å beneath it as cut"}, "method": {"name": "r²SCAN on a slab, with HSE06 for the band edges that are marked so", "program": "dft", "known_error": "Magnets with a gap are untested, and on ten faces of other crystals ionisation energies were on average 0.8 eV too low in r²SCAN and 0.4 eV off in HSE06, and up to 1.7 and 1.1 too low."}, "notes": ["The slab was started in the crystal's magnetic order, and no other was tried at the face.", "The band edges are the crystal's own, and leave out the face's states in the gap.", "The moments are sizes, for each element's outermost atoms, however deep those lie. Each is within a sphere whose radius is about 0.4 of its atom's shortest bond, so a change in that bond at the face changes the value by that alone.", "The cut breaks 11.8 Cr–S (2.39 to 2.41 Å) and 2.4 Cr–Cr (2.92 Å) bonds per nm², for the two new faces together.", "The slab's atoms weren't shaken in DFT, so any distortion that orders the orbitals at the face may have been missed. In our tests with a U on six faces whose ions have a choice of orbitals, shaking lowered two surface energies, by 12 and 23%.", "The slab is bare and stoichiometric. A learned potential (PET-OMat) chose its cut and starting positions, from which r²SCAN relaxed it, with its middle held. A reconstruction may have been missed.", "The remaining notes are on the crystal's structure and ground state.", "r²SCAN can choose the wrong magnetic order, or give one to a crystal that really has none."], "caution": "The crystal's structure or ground state is in some doubt; see the notes after the results.", "structure": {"cell": {"a": 5.958, "c": 16.806}, "sites": [["Cr", "3a", 0, 0, 0], ["Cr", "3b", 0, 0, 0.5], ["Cr", "6c", 0, 0, 0.1735], ["S", "18f", 0.0058, 0.3247, 0.0867]], "relaxed_in": "r²SCAN", "starting_structure": "a calculated one from the Materials Project", "slab": {"atoms": 90, "thickness_A": 18.4, "surface_cell": {"a": 8.87, "b": 10.32, "gamma": 112.8}}}, "values": {"surface_energy_J_per_m2": 0.79, "ionisation_energy_eV": 5.93, "electron_affinity_eV": 5.12, "ionisation_energy_hse06_eV": 6.17, "electron_affinity_hse06_eV": 4.83, "gap_at_face_eV": 0.39, "filled_surface_states_above_valence_top_eV": 0.22, "empty_surface_states_below_conduction_bottom_eV": 0.2, "tensile_surface_stress_averaged_over_directions_N_per_m": 0.9, "outer_atoms_move_out_from_slab_middle_A": {"S": 0.01}, "moment_within_spheres_of_topmost_atoms_μB": {"Cr": 2.58}, "their_moment_within_spheres_in_the_crystal_μB": {"Cr": 2.63}}, "ground_state": {"method": "r²SCAN", "program": "dft", "energy_above_hull_meV_per_atom": 0, "magnetic_order": "ferrimagnetic", "kind_of_order_is_decided_in_this_method": false}, "notes_on_the_results": {"notes": ["The remaining notes are on the crystal's structure and ground state.", "The magnetic order is undecided, since the runs disagree on how the lowest states rank. Its opposed Cr moments are equal, as in an antiferromagnet, and it counts as ferrimagnetic only because no symmetry relates their sites.", "Against the structure on which the magnetic orders were first compared, the lowest one's relaxation strains the crystal by up to 1.0% and shifts atoms by up to 0.08 Å.", "Without a U, the gap in r²SCAN of a compound with moments on an open d shell can be several times too narrow."]}, "run_times": {"this_property": ["The learned potential PET-OMat, first guess at the structure, which DFT may not use (10 atoms): 12 s on 4 vCPUs (AMD EPYC).", "The learned potential PET-OMat, screening and relaxations of candidate slabs, 3 runs (at most 96 atoms): from 63 s (1 face) to 6.5 min (14 faces) on 16 vCPUs (AMD EPYC), summing to 9.0 min.", "r²SCAN relaxation in a fixed cell, 7 runs (spin-polarised, cell with vacuum): from 62 s (60 atoms, 9 k-points, 5 steps) to 6.0 min (90 atoms, 21 k-points, 6 steps) on 16 vCPUs, summing to 17 min.", "r²SCAN single point, 9 runs (spin-polarised): from 11 s (20 atoms, 90 k-points) to 2.7 min (60 atoms, 40 k-points, cell with vacuum) on 16 vCPUs (AMD EPYC), summing to 10 min.", "r²SCAN single point (10 atoms, 204 k-points, spin-polarised): 27 s on 4 vCPUs (AMD EPYC).", "r²SCAN single point with band energies, 2 runs (spin-polarised, cell with vacuum): 2.3 min (60 atoms, 15 k-points, bands at 22 k-points) and 3.2 min (90 atoms, 12 k-points, bands at 17 k-points) on 16 vCPUs (AMD EPYC).", "r²SCAN single point with band energies, 2 runs (10 atoms, bands at 1 k-point, spin-polarised): 7 s (50 k-points) and 14 s (100 k-points) on 4 vCPUs (AMD EPYC).", "HSE06 single point with band energies (10 atoms, 50 k-points, bands at 3 k-points, spin-polarised): 27 s on 16 vCPUs (AMD EPYC).", "HSE06 single point, 3 runs (spin-polarised, cell with vacuum): from 3.6 min (40 atoms, 6 k-points) to 15 min (60 atoms, 8 k-points) on 16 vCPUs (AMD EPYC), summing to 24 min.", "r²SCAN single point, 2 runs (spin-polarised, cell with vacuum): 50 s (60 atoms, 8 k-points) and 4.7 min (90 atoms, 40 k-points) on 16 vCPUs (AMD EPYC).", "r²SCAN single point with band energies (90 atoms, 40 k-points, bands at 22 k-points, spin-polarised, cell with vacuum): 7.4 min on 16 vCPUs (AMD EPYC).", "Together these used 21 vCPU-hours.", "These runs were for 3 cuts of its faces together."]}}